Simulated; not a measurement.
{"step": "CHCCCH2CHC* → CHCCCHCHC* + H*", "face": "Rh(211)", "about": "Part of a network of reactions for the thermal atomic layer deposition of Rh on itself. The slab was cut from the crystal at rev-vdW-DF2's lattice (a = 3.811 Å), and is 8.4 Å thick, with its lowest 50% of atoms held. It has (111) terraces three atoms wide, between (100) steps. In rev-vdW-DF2's tests of this slab with Cl, CO and an adatom, a finer k-mesh than the energies' moved an energy of adsorption by up to 0.02 eV (1.3%), a wider cell (where the site was the same) by 0.006 eV (0.4%), and more held layers by 0.03 eV (1.7%), where the percentages are of those energies' mean size. The clean slab has no moment in rev-vdW-DF2, but r²SCAN+rVV10 has a magnetic state that is 2 meV an atom lower, which isn't used.", "method": "Plane-wave PAW DFT in our DFT code. rev-vdW-DF2 made the structures and vibrations, from starts that learned potentials proposed, and r²SCAN+rVV10, optB88-vdW and RPBE are single points on those structures. optB88-vdW is close kin to rev-vdW-DF2, so their agreement shows little, and RPBE has no dispersion, so it binds large fragments too weakly. A star marks what is adsorbed. Each fragment is alone in its cell on a clean face, where a film that grows is crowded and rough. Energies are electronic, with no zero-point energy unless they say so. The slab is Rh72, with its lowest 36 atoms held, in a cell of 1.07 nm² by 25 Å, with a dipole correction. Its k-mesh is 2×2 shifted for structures and 3×3 for energies, which are extrapolated from a Gaussian smearing of 0.2 eV. Each energy had a search for lower electronic states. rev-vdW-DF2's also tested for a magnet, and the other methods have spin only where it found one. Wavenumbers are with the slab held still, so by the reduced mass the stretch of a bond to one of its atoms is too low, by up to about half where that atom is much the lighter. Reactants and products are each at their lowest found, and apart, from runs that aren't among those timed here. Atoms count as bonded within 1.22 times the sum of their covalent radii plus 0.1 Å, and hollows of different stacking aren't told apart.", "search": "The learned potential PET-MAD began 18 scans and 40 guesses with the bonds half made, and refined the lowest, which it also tried at 24 other places. Another learned potential climbed from 32 copies of the lowest tops. DFT tried 3 of the lowest paths, and a lower one may exist. Moves between sites and conformers are taken to be faster than the step. One calculator jumped between all these structures, which is the likely cause of any warning on its trajectory's energy.", "known_errors": ["Against 15 barriers of small molecules on Ru, Rh, Ir and NiAl, derived from measurements (three are those of functionals that match molecular beams, one of them RPBE), the mean absolute error was 0.41 eV (46% of the mean size) in rev-vdW-DF2, 0.50 (55%) in r²SCAN+rVV10, 0.35 (39%) in optB88-vdW and 0.16 (18%) in RPBE. On average rev-vdW-DF2 put the 7 from the gas 0.56 eV (77%) too low, the 5 splittings on the surface 0.29 eV (31%) too low and the 3 recombinations 0.28 eV (22%) too high. In rev-vdW-DF2, 29 differences between them of over 0.2 eV (0.87 on average) were 58% off, and 86% had the right sign. So rev-vdW-DF2 missed our pass mark (0.2 eV and 25%, with differences under 50% off and 85% right in sign). RPBE met it. Trends between faces are barely tested. No measured case had a halogen, a precursor or a large ligand, or was on Mo or a silicide.", "A random 162 steps were searched again on PET-MAD alone, about three times as hard and from another seed. In rev-vdW-DF2 its top was over 0.1 eV lower (about 14% of a typical barrier) in 24, and that much higher in 11. Only 10 of the lower ones were converged saddles that lead to the products, and those were at most 0.5 eV lower.", "As a test of the program alone, VASP made r²SCAN+rVV10 single points on the same structures for 1099 steps of smaller fragments without spin. Its barriers differed from our DFT code's by a mean 0.004 eV (0.6% of their mean size), and by at most 0.03."], "outcome": "The top is a saddle that was converged on DFT's forces, with a negative curvature along its mode. DFT relaxations from its two sides gave the structures before and after it. Those could stop at 0.05 eV/Å, so either may be a shelf and no true minimum.", "top_above_the_reactants_eV": {"rev-vdW-DF2": 0.98, "r²SCAN+rVV10": 0.98, "optB88-vdW": 1.08, "RPBE": 1.13, "range": "0.15 eV, 14% of their mean size (0.10 eV without RPBE)"}, "reaction_energy_eV": {"rev-vdW-DF2": -0.1, "r²SCAN+rVV10": -0.18, "optB88-vdW": -0.05, "RPBE": 0.02, "range": "0.20 eV, of values near zero (0.13 eV without RPBE)", "signs": "too near zero to tell"}, "rates": {"about": "By transition-state theory, at kT/h over the highest in free energy of the top and the two sides, with no tunnelling, diffusion or count of equivalent paths. Where two fragments meet, a constant is per site, and is to be multiplied by both coverages. The adsorbate's atoms vibrate harmonically on a rigid slab, with imaginary modes and those under 50 cm⁻¹ raised to that, which understates the entropy of what is loosely bound.", "°C": [200, 300, 400], "forward": {"rev-vdW-DF2_zero_point_change_to_the_top_eV": -0.17, "rev-vdW-DF2_prefactor_over_the_top_at_300_°C_per_s": "8.5e+12", "log10_rate_constant_per_s": {"rev-vdW-DF2": [4.2, 5.8, 6.9], "r²SCAN+rVV10": [4.3, 5.8, 7.0], "optB88-vdW": [3.2, 5.0, 6.2], "RPBE": [2.6, 4.5, 5.8], "range": [1.7, 1.3, 1.2], "range_without_RPBE": [1.1, 0.8, 0.8]}}, "backward": {"rev-vdW-DF2_zero_point_change_to_the_top_eV": -0.03, "rev-vdW-DF2_prefactor_over_the_top_at_300_°C_per_s": "4.0e+12", "log10_rate_constant_per_s": {"rev-vdW-DF2": [1.4, 3.4, 4.8], "r²SCAN+rVV10": [0.6, 2.7, 4.2], "optB88-vdW": [0.9, 3.0, 4.4], "RPBE": [1.1, 3.1, 4.6], "range": [0.8, 0.7, 0.6], "range_without_RPBE": [0.8, 0.7, 0.6]}}}, "in_rev-vdW-DF2": {"apart": {"CHCCCH2CHC*": "C to 3 Rh; C to 1 Rh; C to 2 Rh (×3)", "CHCCCHCHC*": "C to 3 Rh (×2); C to 1 Rh; C to 2 Rh (×2)", "H*": "H to 2 Rh"}, "along_the_path": {"before": {"eV_against_the_top_on_the_structures_mesh": -0.96, "parting_C4–H6_Å": 1.1, "bonded": "C to 3 Rh; C to 1 Rh; C to 2 Rh (×3)"}, "top": {"eV_against_the_top_on_the_structures_mesh": 0.0, "parting_C4–H6_Å": 1.48, "bonded": "C to 3 Rh; C to 1 Rh (×2); H to 1 Rh; C to 2 Rh (×3)"}, "after": {"eV_against_the_top_on_the_structures_mesh": -0.84, "parting_C4–H6_Å": 3.11, "bonded": "C to 3 Rh (×2); C to 1 Rh; H to 3 Rh; C to 2 Rh (×2)"}}, "at_the_top": {"bonds_to_the_slab_Å": {"C1–Rh(s)": [1.94, 2.01, 2.03], "C2–Rh(s)": [2.21], "C4–Rh(s)": [2.42], "H6–Rh(s)": [1.75], "C7–Rh(s)": [2.09, 2.1], "C8–Rh(s)": [2.01, 2.35], "C9–Rh(s)": [2.03, 2.1]}, "own_bonds_Å": {"C1–C2": 1.43, "C2–C4": 1.47, "C4–C7": 1.47, "C7–C8": 1.42, "C8–C9": 1.4}, "bader_charge_e": -0.84, "bader_charges_e": {"C1": -0.34, "C2": -0.07, "C4": -0.03, "C7": -0.17, "C8": -0.2, "C9": -0.22}, "work_function_eV": {"clean": 5.15, "with_it": 4.53}, "d_band_centre_of_the_bonded_atoms_when_clean_eV": -1.71, "largest_move_of_a_slab_atom_Å": 0.23, "wavenumbers_cm-1": "945i 171 220 279 297 342 377 400 452 482 503 526 638 667 691 721 770 910 970 992 1032 1083 1133 1245 1308 1375 1433 2951 2994 3067", "structure_Å": "C1 0.00 0.00 0.98; C2 -0.86 0.66 1.91; H3 -0.50 1.18 2.81; C4 -2.27 0.29 1.76; H5 -2.96 0.35 2.62; H6 -2.91 1.45 1.11; C7 -2.47 -0.77 0.77; C8 -3.69 -1.46 0.49; C9 -4.90 -1.78 1.11; H10 -5.01 -1.71 2.21; Rh(s) -0.85 -1.03 -0.52; Rh(s) -0.39 1.76 0.05; Rh(s) 1.72 -0.14 0.10; Rh(s) -2.89 0.83 -0.52; Rh(s) -3.25 -1.82 -1.44; Rh(s) -4.60 -3.58 0.08; Rh(s) -6.65 -1.82 0.08"}}, "run_times": ["a search for a fragment's poses with the learned potential PET-MAD (82 atoms): 711 s on 16 vCPUs (AMD EPYC).", "a search for a step's saddles with the learned potential PET-MAD (82 atoms): 534 s on 16 vCPUs (Intel Xeon).", "rev-vdW-DF2 search for a saddle and its ends in our DFT code, with the learned potential PET-MAD choosing the steps (82 atoms): 1,344 s on 16 vCPUs (Intel Xeon).", "rev-vdW-DF2 relaxation of a slab in our DFT code (72 atoms): 34 s on 16 vCPUs (AMD EPYC).", "rev-vdW-DF2 single point on a slab in our DFT code, with a search for lower electronic states, 3 runs (72 to 82 atoms): 25 to 363 s each on 16 vCPUs (AMD EPYC).", "r²SCAN+rVV10 single point on a slab in our DFT code, with a search for lower electronic states, 2 runs (72 to 82 atoms): 122 to 174 s each on 16 vCPUs (AMD EPYC).", "optB88-vdW single point on a slab in our DFT code, with a search for lower electronic states, 2 runs (72 to 82 atoms): 38 to 58 s each on 16 vCPUs (AMD EPYC).", "RPBE single point on a slab in our DFT code, with a search for lower electronic states, 2 runs (72 to 82 atoms): 29 to 53 s each on 16 vCPUs (AMD EPYC).", "searches for saddles and their ends with a learned potential, and not DFT (82 atoms): 27 s on one shared H100.", "rev-vdW-DF2 force constants of an adsorbate by finite differences in our DFT code, 2 runs (82 atoms): 471 to 1,243 s each on 16 vCPUs (AMD EPYC, Intel Xeon)."]}